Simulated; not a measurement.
{"formula": "PtIn3", "space_group": "Pnma", "property": "relaxed structure and formation energy", "method": {"name": "r²SCAN", "program": "our DFT code", "known_error": "On alloys and other crystals with few anions or none in our tests, it missed measured formation enthalpies by 0.05 eV per atom and volumes by 1.5% on average. Its competing phases and elements may have used any of our builds. Put on one zero, their energies agreed within 0.13 meV per atom in nine of ten, but about one magnetic run in fifty ended in another state."}, "notes": ["A learned potential took the relaxation's first steps, and DFT finished it. No distortion of lower symmetry was looked for, except any that an order of spins or orbitals brings, so the crystal may be unstable against one.", "The values with spin–orbit coupling rest on a further run, with no atom moved. All the others leave it out. In our tests on six compounds, our DFT code and VASP differed by 0.01 eV per atom on average in the coupling's effect on the formation energy.", "The hull is built from a list of measured and predicted phases of these elements, in the same method. Most of those were relaxed by a learned potential and then loosely by DFT, which in a few left the potential's cell as it was.", "In our tests the cohesive energies of 22 transition metals missed by 0.4 eV per atom on average, and a compound carries its elements' errors in proportion.", "The states at the Fermi level are averaged over about 0.1 eV.", "A label such as In1 counts that element's sites, in the structure's order.", "The formation energy is relative to fcc Pt and tetragonal In."], "structure": {"cell": {"a": 7.387, "b": 8.413, "c": 5.556}, "sites": [["Pt", "4c", 0.121, 0.25, 0.0559], ["In", "4c", 0.4981, 0.25, 0.9183], ["In", "8d", 0.1765, 0.5504, 0.8553]], "relaxed_in": "r²SCAN", "before_relaxation": {"source": "a calculated one from the Alexandria database", "space_group": "Pnma", "cell": {"a": 7.378, "b": 8.244, "c": 5.942}, "sites": [["Pt", "4c", 0.1281, 0.25, 0.0429], ["In", "4c", 0.4919, 0.25, 0.899], ["In", "8d", 0.1771, 0.5573, 0.8517]]}}, "values": {"formation_energy_eV_per_atom": -0.389, "energy_above_hull_meV_per_atom": 72, "cohesive_energy_eV_per_atom": 3.61, "band_gap_eV": 0.0, "states_at_fermi_level_per_eV_per_atom": 0.28, "unenhanced_sommerfeld_coefficient_mJ_per_K2_per_mol_of_atoms": 0.66, "density_g_per_cm3": 10.38, "volume_Å3_per_atom": 21.58, "magnetic_order": "none", "formation_energy_with_spin_orbit_eV_per_atom": -0.374, "band_gap_with_spin_orbit_eV": 0.0, "states_at_fermi_level_with_spin_orbit_per_eV_per_atom": 0.29, "dimensions_of_bonding": 3, "is_polar": false, "nearest_neighbours_Å": {"Pt–In": 2.79}, "neighbours": {"Pt": "9 In at 2.79 to 3.06 Å", "In1": "3 Pt (1 at 2.79, 1 at 2.89 and 1 at 3.06 Å) and 8 In at 3.19 to 3.49 Å", "In2": "3 Pt (1 at 2.79, 1 at 2.80 and 1 at 2.81 Å) and 8 In at 3.10 to 3.49 Å"}, "lowest_mixture_of_other_formulas": [{"formula": "PtIn4", "space_group": "R-3m", "share_of_atoms": 0.625, "formation_energy_eV_per_atom": -0.373, "structure_is_from": "our own calculations"}, {"formula": "PtIn2", "space_group": "Fm-3m", "share_of_atoms": 0.375, "formation_energy_eV_per_atom": -0.608, "structure_is_from": "the Materials Project"}], "energy_above_that_mixture_meV_per_atom": 72}, "notes_on_the_results": {"notes": ["Another structure of this formula, one from Alexandria in space group Cmcm, lies 20 meV per atom below the crystal. That structure has a formation energy of −0.409 eV per atom and 21.6 Å³ per atom, and is listed with 8 atoms in its primitive cell. On its own mesh of k-points, that structure's gap is zero in r²SCAN.", "No moments survive from a start with parallel spins.", "Its electrons could fill whole bands, but these overlap the next by at least 1.93 eV."]}, "run_times": {"relaxation_and_ground_state": ["The learned potential PET-MAD, first guess at the structure, which DFT may not use (16 atoms): 11 s on 4 vCPUs (AMD EPYC).", "Our DFT code, r²SCAN single point, 2 runs (16 atoms): 16 s (120 k-points, light settings) and 31 s (36 k-points, spin-polarised) on 4 vCPUs (Intel Xeon).", "Our DFT code, r²SCAN single point, 2 runs (16 atoms): 18 s (120 k-points, spin-polarised, light settings) and 19 s (280 k-points) on 16 vCPUs (Intel Xeon).", "Our DFT code, r²SCAN relaxation (16 atoms, 120 k-points, 10 steps): 32 s on 16 vCPUs (Intel Xeon).", "Our DFT code, r²SCAN single point with band energies (16 atoms, 144 k-points, bands at 150 k-points): 34 s on 16 vCPUs (Intel Xeon).", "Our DFT code, r²SCAN single point with density of states (16 atoms, 64 k-points, 512-point k-mesh for the density of states): 19 s on 16 vCPUs (Intel Xeon).", "Our DFT code, r²SCAN+SOC single point with density of states (16 atoms, 64 k-points, 512-point k-mesh for the density of states): 85 s on 16 vCPUs (Intel Xeon).", "Together these used 59 vCPU-minutes."]}}